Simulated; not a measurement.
{"formula": "BaSr7", "space_group": "P-6m2", "property": "a calculation that gave no result", "of": {"calculation": "a calculation of field gradients", "settings": {"element": "Ba", "spin_orbit": false}}, "method": {"name": "a calculation of field gradients, for the crystal as relaxed in r²SCAN", "program": "dft"}, "caution": "The crystal's structure or ground state is in some doubt; see the notes after the results.", "structure": {"cell": {"a": 8.698, "c": 7.094}, "sites": [["Ba", "1a", 0, 0, 0], ["Sr", "1d", "1/3", "2/3", 0.5], ["Sr", "3j", 0.5005, 0.4995, 0], ["Sr", "3k", 0.8319, 0.1681, 0.5]], "relaxed_in": "r²SCAN", "starting_structure": "a calculated one from the Alexandria database"}, "ground_state": {"method": "r²SCAN", "program": "dft", "energy_above_hull_meV_per_atom": 0, "magnetic_order": "ferromagnetic"}, "notes_on_the_results": {"notes": ["The electrons settled in another state when they were calculated again.", "The remaining notes are on the crystal's structure and ground state.", "DFT often gives a metal weak moments that the real one lacks, so this one's may not be real."]}, "run_times": {"this_calculation": ["r²SCAN single point with electric field gradients, 2 runs (8 atoms, 1,200 k-points, spin-polarised): 4.5 to 5.6 min each on 16 vCPUs (AMD EPYC)."]}}